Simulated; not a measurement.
{"formula": "ZnMoTeO6", "space_group": "P2_12_12", "property": "point defect", "of": {"defect": "F on O's site", "site": ["O", "4c", 0.2238, 0.6745, 0.1072]}, "method": {"name": "HSE06 supercell at one k-point, with the atoms held where r²SCAN+rVV10 left them after a search in PBEsol, and corrected for its size", "program": "VASP 6.6.1, with our DFT code for the band gap and the permittivities, and pydefect 0.10.1 for the correction", "known_error": "Twenty donors' levels were 0.13 eV from measured ones on average, but the eight deeper than 0.1 eV were 0.3 off and the worst 1.2."}, "notes": ["Charges from +1 to −1 were calculated, in a supercell of 72 atoms whose images lie 10.3 Å apart. There, at one mean-value k-point, away from Γ, VASP relaxed 14 defect structures with PBEsol, and then, with r²SCAN+rVV10, the best at each charge that the defect held. A relaxation stops, often at its first step in the second functional, once it is predicted to gain under 4 meV more in the first or 8 meV in the second, and that gain is counted. One that runs out of steps may have up to 50 meV left. The size correction (after Kumagai and Oba) uses a static permittivity of 7 to 23 by axis. Of three sites it is on the one that is lowest at a charge of +1, by 0.14 and 0.48 eV in PBEsol. Its other charges were started only there, and on another site its levels may differ.", "Only the nearest neighbours are listed, so longer bonds may be left out.", "In such a compound of Mo, HSE06's gap may be too wide as well as too narrow, and the levels' depths err with it.", "The remaining notes are on the crystal's structure and ground state.", "In a wide-gap oxide of Ti, V, Nb, Ta, Mo or W, the gap in r²SCAN+rVV10 is typically 0 to 15% below the measured edge of absorption, by our tests."], "structure": {"cell": {"a": 5.019, "b": 5.241, "c": 8.812}, "sites": [["Zn", "2a", 0, 0, 0.0237], ["Mo", "2b", 0, 0.5, 0.6892], ["Te", "2b", 0, 0.5, 0.2478], ["O", "4c", 0.1523, 0.2845, 0.5721], ["O", "4c", 0.2238, 0.6745, 0.1072], ["O", "4c", 0.2367, 0.1772, 0.2068]], "relaxed_in": "r²SCAN+rVV10", "starting_structure": "a measured one from the Crystallography Open Database"}, "values": {"host_band_gap_eV": 4.13, "stable_charges": [1, -1], "further_charges_may_be_stable": true, "transition_levels": [{"charges": "+1/-1", "above_valence_band_eV": 3.46, "below_conduction_band_eV": 0.67}]}, "ground_state": {"method": "r²SCAN+rVV10", "program": "our DFT code", "energy_above_hull_meV_per_atom": 13, "magnetic_order": "none"}, "notes_on_the_results": {"notes": ["VASP then ran HSE06 on four of the defect's structures and on the perfect cell, with the atoms held. Those are the states that were stable in r²SCAN or might become so, and the hybrid hasn't tested any other charge. The valence-band top is the perfect cell's highest level, moved by r²SCAN's step from its k-point to the true top, and the gap of 4.1 eV is HSE06's by our DFT code. These values leave out spin–orbit coupling, which narrows the ground state's gap by 0.03 eV.", "As the Fermi level rises through the gap, the defect's charge goes from +1 to −1. (+1/−1) lies 3.46 eV above the valence-band top and 0.67 eV below the conduction-band bottom. It takes more than one electron at once, but there the charge 0 lies 0.08 eV higher, so near that a negative U isn't shown.", "Counting from the valence-band top, the study from r²SCAN+rVV10's energies, in the same gap, has (+1/0) at 3.32 eV; (0/−1) at 3.35 eV. That study's energy at a charge of 0 isn't plain r²SCAN's, whose self-interaction tends to spread a carrier. The trapped electron's energy is taken from its orbital, as calculated in the same structure without that carrier.", "At a charge of +1, it has 1 Te at 2.10 Å and 2 Zn at 2.19 to 2.45 Å, where O had 1 Te at 1.91 Å and 2 Zn at 2.02 to 2.17 Å. At a charge of −1, it has 2 Zn at 2.03 to 2.24 Å, 1 Mo at 2.23 Å and 1 O at 2.39 Å, where O had 1 Te at 1.91 Å and 2 Zn at 2.02 to 2.17 Å (of which 1 Te is now 2.87 Å away), and lies 1.1 Å off the site.", "With self-interaction taken out, the study in r²SCAN traps an electron 0.81 eV from the conduction-band bottom, at a charge of 0. Methods can differ by half an eV or more on such a carrier, even on one structure."]}, "run_times": {"this_property": ["Our DFT code, r²SCAN single point, 2 runs (18 atoms): 11 s (48 k-points) and 30 s (150 k-points) on 4 vCPUs (Intel Xeon 6975P-C).", "Our DFT code, r²SCAN single point with band energies (18 atoms, 48 k-points, bands at 71 k-points): 10 s on 16 vCPUs (AMD EPYC).", "Our DFT code, r²SCAN single point with band energies, 3 runs (18 atoms): from 12 s (48 k-points, bands at 17 k-points) to 40 s (48 k-points, bands at 46 k-points) on 4 vCPUs (Intel Xeon), summing to 71 s.", "Our DFT code, HSE06 single point with band energies (18 atoms, 24 k-points, bands at 7 k-points): 1.7 min on 16 vCPUs (AMD EPYC).", "Our DFT code, r²SCAN DFPT Γ-point phonons, permittivity and Born charges with their ground state (18 atoms, 48 k-points, further k-points of its own for the field's response): 4.5 min on 4 vCPUs (Intel Xeon Platinum 8488C).", "pydefect, finite-size charge corrections, 18 runs: 2 to 4 s each on 4 vCPUs, summing to 42 s.", "Its runs, timed or not, include those on the perfect crystal, and the semilocal search for the defect's structures."]}}